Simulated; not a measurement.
{"formula": "SrLaAl3O7", "space_group": "Cmm2", "property": "large polarons", "method": {"name": "r²SCAN, by Fröhlich's model and Feynman's solution of it, from the band masses, the Born charges and the vibrations at Γ", "program": "dft", "known_error": "In our tests on six simple semiconductors and halides, the electrons' coupling lay within 20% of the value that follows from measurements in five (listed by Devreese, arXiv:cond-mat/0004497) and was half of it in CuCl (whose measured phonon we took from memory), and holes, edges of d or f bands and compounds of Pb, Bi or Po weren't tested."}, "notes": ["Masses are in electron masses, at the polar phonons' energy from each band edge, and α is the Fröhlich coupling. The model leaves out short-range forces, which can trap a carrier whatever its α.", "Here k is in the reciprocal vectors of the cell that is given.", "The remaining notes are on the crystal's structure and ground state.", "The gap in r²SCAN is typically 20 to 30% too narrow, by our tests."], "structure": {"cell": {"a": 11.126, "b": 11.202, "c": 5.23}, "sites": [["Sr", "4d", 0.161, 0, 0], ["La", "4e", 0, 0.3363, 0.0176], ["Al", "4c", 0.25, 0.25, 0.5092], ["Al", "4d", 0.357, 0, 0.547], ["Al", "4e", 0, 0.1431, 0.4715], ["O", "2a", 0, 0, 0.3463], ["O", "2b", 0, 0.5, 0.6904], ["O", "4d", 0.3664, 0, 0.215], ["O", "4e", 0, 0.1496, 0.8021], ["O", "8f", 0.1238, 0.2134, 0.3189], ["O", "8f", 0.2082, 0.3742, 0.6951]], "relaxed_in": "r²SCAN", "starting_structure": "a calculated one from the Materials Project"}, "values": {"electron_frohlich_coupling": 2.53, "electron_polaron_binding_meV": 152, "electron_polaron_mass_m_e": 0.86, "hole_frohlich_coupling": 7.94, "hole_polaron_binding_meV": null, "hole_polaron_mass_m_e": null, "mean_longitudinal_polar_phonon_meV": 58}, "ground_state": {"method": "r²SCAN", "program": "dft", "energy_above_hull_meV_per_atom": 2, "magnetic_order": "none"}, "notes_on_the_results": {"notes": ["ε∞ is 3.10 and ε₀ is 10.2, and 1/ε∞ − 1/ε₀, as a mean over directions, is 0.224. The longitudinal polar modes that screen most lie between 26 and 110 meV. One mean stands for them only roughly.", "Electrons, at Γ: the conductivity mass is 0.51, and α uses ⟨√m⟩² = 0.50. Summed over the polar modes, α is 2.53, and with a mean phonon of 58 meV the length √(ħ/2mω) is 11.4 Å. The polaron is bound by 152 meV, and its mass is 0.86.", "Holes, at the zone-boundary point k = (0, 1, 0.5): the conductivity mass is 5.6, and α uses ⟨√m⟩² = 4.8, over 2 bands. Summed over the polar modes, α is 7.94, and with a mean phonon of 58 meV the length √(ħ/2mω) is 3.7 Å. The polaron is bound by 555 meV, and its mass is 210. With the band's anisotropy, the coupling adds to the polaron's mass, to first order, as α = 9.14 would in a round band. The bands' mixing, which is left out, would make the polaron heavier. By direction and band, the masses run from about 2.5 to 13 or more, so one mass stands for them only roughly. The polaron's binding and mass count as no value, since so strongly coupled a carrier may well trap itself and hop, which a large polaron's model doesn't describe. Many carriers would lie further from the edge than the band was followed, so the conductivity mass and the polaron's mass are rough.", "Each band within 0.12 eV of an edge is calculated out to 0.4 Å⁻¹ from it, and interpolated smoothly between the calculated directions. The conductivity mass is from the carriers' mean squared speed in those bands, by Boltzmann's weights. Their kT is set to two fifths of the phonons' energy, so that a parabolic band's current would be carried at that energy.", "For the coupling and the range of masses, a band is taken as a parabola in each direction, which understates α and the polaron's mass where it flattens further out. Where it doesn't reach the phonons' energy, the parabola is fitted where it comes nearest to that, and is rough. In the coupling, a split-off band counts by its Boltzmann factor at 300 K, or is left out if it's over 0.04 eV away and flat in some direction. A polaron's mass is the conductivity mass times the factor that Feynman's whole solution gives for the ellipsoid that best fits its band."]}, "run_times": {"this_property": ["r²SCAN DFPT Γ-point phonons, permittivity and Born charges with their ground state (24 atoms, 24 k-points, further k-points of its own for the field's response): 52 s on 16 vCPUs (AMD EPYC).", "r²SCAN single point with band energies, 2 runs (24 atoms, 24 k-points, bands at 56 k-points): 15 to 16 s each on 16 vCPUs (AMD EPYC).", "Together these used 22 vCPU-minutes."]}}